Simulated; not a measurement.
{"formula": "Cs2NaBiCl6", "space_group": "Fm-3m", "property": "orbital make-up of the electronic states", "method": {"name": "r²SCAN+rVV10, with Löwdin's projections of the states", "program": "our DFT code", "known_error": "In our tests on 61 crystals, our DFT code and VASP agreed within 0.05 eV on a centre and 1 point on a share nine times in ten, but another choice of orbitals often changes a share by 10 to 60% of itself, and typically moves a centre by 0.1 eV, or by 0.3 for an early metal's d and 0.7 for a metal's p."}, "notes": ["Our DFT code projects the states on free atoms' orbitals, made orthogonal by Löwdin's method, and our own script averages over energy, so counts and shares are approximate.", "A shell's centre is the mean energy of the middle 80% of its filled states, over all its element's atoms, and its marks are the means around their 10% and 90% points. Its count includes its share of the bonds, so a formally empty shell has one too.", "Energies are from the valence-band top, and states are counted down to −17 eV. A shell may have gaps between its marks, so its centre is a mean and needn't be a level. Weight in a distant band can pull a mark far out, and the centre too.", "The shares of the highest filled and the lowest empty state are means over any states that are degenerate with them. Those within 0.3 eV can differ, since a flatter band nearby can outweigh that state.", "The rest of the states lies in shells that aren't named, such as most elements' outer s, or in no orbital, as between the atoms. Most metals' empty p shells aren't projected on, so their neighbours' counts and shares take in part of that weight.", "The empty d shell of Cs isn't projected on, so the other atoms' shares take in part of that weight.", "These states are calculated without spin–orbit coupling, which would split Bi 6p and Cs 5p.", "The remaining notes are on the crystal's structure and ground state.", "Without spin–orbit coupling, the gap in r²SCAN+rVV10 of a compound of Pb, Bi or Po can be far wider than the real one, as it is in PbTe and Bi₂Te₃.", "With spin–orbit coupling a gap in r²SCAN+rVV10 is usually too narrow, so it needn't be nearer the real one than the gap without."], "structure": {"cell": {"a": 10.767}, "sites": [["Cs", "8c", 0.25, 0.25, 0.25], ["Na", "4a", 0, 0, 0], ["Bi", "4b", 0.5, 0.5, 0.5], ["Cl", "24e", 0.2502, 0, 0]], "relaxed_in": "r²SCAN+rVV10", "starting_structure": "a measured one from the Crystallography Open Database"}, "values": {"filled_shells": {"Cs 5p": {"electrons_per_atom": 6.0, "centre_eV": -6.47, "lower_mark_eV": -6.5, "upper_mark_eV": -6.4}, "Bi 6s": {"electrons_per_atom": 2.0, "centre_eV": -8.62, "lower_mark_eV": -13.1, "upper_mark_eV": -0.4}, "Bi 6p": {"electrons_per_atom": 1.8, "centre_eV": null, "lower_mark_eV": null, "upper_mark_eV": -3.1}, "Cl 3p": {"electrons_per_atom": 5.6, "centre_eV": -1.53, "lower_mark_eV": -3.1, "upper_mark_eV": -0.8}}, "shares_within_0.3_eV_of_the_valence_band_top_percent": {"Cl 3p": 82, "Bi 6s": 16, "the rest": 1}, "shares_within_0.3_eV_of_the_conduction_band_bottom_percent": {"Bi 6p": 61, "Cl 3p": 17, "the rest": 21}, "shares_of_the_highest_filled_state_percent": {"Cl 3p": 83, "Bi 6s": 17, "the rest": 1}, "shares_of_the_lowest_empty_state_percent": {"Bi 6p": 60, "Cl 3p": 13, "the rest": 26}}, "ground_state": {"method": "r²SCAN+rVV10", "program": "our DFT code", "energy_above_hull_meV_per_atom": 0, "magnetic_order": "none"}, "notes_on_the_results": {"notes": ["Part of Bi 6p lies far down, among the s bands, which pull its lower mark down to −13.9 eV, and can pull its centre too, which comes out at −4.81 eV, so neither is given as a value.", "The highest energy at which Cs 5p holds most of the states is −6.39 eV, and the next band begins 2.60 eV above that."]}, "run_times": {"this_property": ["Our DFT code, r²SCAN+rVV10 single point with density of states (10 atoms, 4×4×4 k-mesh, 9×9×9 k-mesh for the density of states): 9 s on 16 vCPUs (AMD EPYC)."]}}